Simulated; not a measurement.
{"formula": "Zr3Cr8Al", "space_group": "P1", "property": "altermagnetism and spin splitting", "method": {"name": "r²SCAN", "program": "dft", "known_error": "Its classing of a given order agreed with a second analysis for all 137 antiferromagnets in our tests, so it is as sure as the calculated order and structure."}, "notes": ["The remaining notes are on the crystal's structure and ground state.", "r²SCAN puts the magnetic metals Cr, Fe and Co too low in energy beside many of their compounds, so one that has been made can seem unstable, most of all where that element is among its competing phases.", "r²SCAN can give a metal moments that are too large, or that the real one lacks, and can choose the wrong order.", "r²SCAN's large moments on Cr made several metals' volumes over 5% too large in our tests."], "caution": "The crystal's structure or ground state is in some doubt; see the notes after the results.", "structure": {"cell": {"a": 5.192, "b": 5.242, "c": 8.29, "alpha": 90.41, "beta": 90.01, "gamma": 119.52}, "sites": [["Zr", "1a", 0, 0, 0], ["Zr", "1a", 0.0063, 0.0075, 0.6221], ["Zr", "1a", 0.6757, 0.3316, 0.4868], ["Cr", "1a", 0.1611, 0.8401, 0.2996], ["Cr", "1a", 0.1798, 0.3213, 0.3075], ["Cr", "1a", 0.3311, 0.6646, 0.55], ["Cr", "1a", 0.3325, 0.6495, 0.0681], ["Cr", "1a", 0.5114, 0.0162, 0.8122], ["Cr", "1a", 0.527, 0.5291, 0.8114], ["Cr", "1a", 0.6819, 0.8195, 0.3085], ["Cr", "1a", 0.9926, 0.5059, 0.8134], ["Al", "1a", 0.6718, 0.3412, 0.118]], "relaxed_in": "r²SCAN", "starting_structure": "a guess, made by putting other elements into another crystal's structure, and relaxing or resizing it with learned potentials"}, "values": {"is_altermagnet": false, "largest_spin_moment_within_a_sphere_μB": 2.8}, "ground_state": {"method": "r²SCAN", "program": "dft", "energy_above_hull_meV_per_atom": 222, "magnetic_order": "antiferromagnetic"}, "notes_on_the_results": {"notes": ["In the calculated order, spins are opposed in all of the Cr1–Cr7 pairs at 2.44 Å and in all of the Cr1–Cr2 pairs at 2.48 Å. An element's sites are numbered as they come in the structure. The real crystal's pattern can be another.", "It isn't an altermagnet, since a translation takes one spin's atoms to the other's, which makes the two spins' bands the same at every k-point. None of the orders that were searched is one.", "The remaining notes are on the crystal's structure and ground state.", "The crystal's relaxation began in space group P3m1 with 12 atoms in the primitive cell, and didn't keep that symmetry.", "A non-collinear magnetic order, of which none was calculated, is likely to be lower."]}}